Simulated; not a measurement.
{"formula": "CaYCuSeS2", "space_group": "Cmcm", "property": "phonon spectrum", "method": {"name": "harmonic phonons by finite displacements in r²SCAN", "program": "Our DFT code for the forces and phonopy 4.13 for the interpolation, with our own scripts for the force constants and sums", "known_error": "In our tests of r²SCAN, 11 of 136 crystals with a measured structure had an imaginary mode, and in 7 crystals whose lowest mode was at 20i to 73i cm⁻¹, VASP's lay within 9 cm⁻¹ of it."}, "notes": ["The force constants are from frozen waves at 12 distinct wavevectors, on a superlattice that is at least 15 Å across.", "The LO–TO splitting is from Born charges and ε∞ found by perturbation theory in our DFT code with r²SCAN.", "The optical frequencies at Γ are without the shift of the longitudinal modes.", "The zone's boundary is listed only where a wave doubles the cell.", "The dispersion's lines are in the reciprocal axes of the conventional cell, and run from Γ up to the wave that doubles the primitive cell. A point with * is interpolated, which is least sure for the lowest branches, and can make a real mode imaginary. At ζ = 0 the longitudinal modes have their shift for that direction.", "A negative frequency is an imaginary one.", "Wavevectors q are in the reciprocal axes of the conventional cell. After ≡ comes the shortest equivalent one.", "The remaining notes are on the crystal's structure and ground state.", "r²SCAN puts Cu's and Ag's filled d levels too high, so such a compound's gap is typically 0.6 to 1.1 eV too narrow, and can close."], "caution": "Some of these results are doubtful; see the notes after them.", "values": {"has_imaginary_modes": true, "most_imaginary_frequency_cm-1": -21, "most_imaginary_at": "q = (1, 0, 0) ≡ (0, 1, 0)", "highest_frequency_cm-1": 322, "optical_frequencies_at_gamma_cm-1": [63, 67, 77, 79, 89, 90, 108, 117, 129, 131, 138, 148, 155, 159, 161, 162, 168, 168, 180, 184, 188, 203, 213, 213, 223, 227, 258, 266, 276, 279, 280, 282, 295], "highest_longitudinal_frequency_at_gamma_cm-1": 322, "frequencies_at_zone_boundary_cm-1": {"q = (1, 0, 0) ≡ (0, 1, 0)": [-21, 50, 55, 75, 81, 81, 84, 86, 97, 99, 111, 113, 123, 125, 128, 149, 158, 160, 166, 167, 170, 187, 205, 210, 214, 217, 220, 223, 227, 243, 271, 273, 279, 288, 302, 302], "q = (0, 0, 1/2)": [23, 23, 42, 42, 71, 71, 87, 87, 105, 105, 119, 119, 134, 134, 144, 144, 168, 168, 170, 170, 181, 181, 188, 188, 206, 206, 220, 220, 266, 266, 271, 271, 281, 281, 292, 292], "q = (1, 0, 1/2) ≡ (0, 1, 1/2)": [61, 61, 65, 65, 74, 74, 81, 81, 91, 91, 113, 113, 126, 126, 138, 138, 156, 156, 168, 168, 182, 182, 207, 207, 207, 207, 221, 221, 247, 247, 275, 275, 282, 282, 298, 298], "q = (1/2, 1/2, 0)": [73, 81, 81, 89, 91, 93, 99, 100, 104, 108, 116, 134, 145, 145, 147, 159, 160, 166, 167, 180, 197, 198, 208, 216, 222, 223, 242, 244, 252, 262, 266, 269, 271, 272, 277, 282], "q = (1/2, 1/2, 1/2)": [80, 80, 93, 93, 95, 95, 99, 99, 100, 100, 119, 119, 145, 145, 155, 155, 163, 163, 175, 175, 198, 198, 214, 214, 222, 222, 246, 246, 252, 252, 269, 269, 274, 274, 278, 278]}, "dispersion_cm-1": {"(ζ, 0, 0)": {"ζ = 0": [0, 0, 0, 63, 67, 77, 79, 90, 90, 108, 117, 129, 131, 138, 148, 155, 159, 161, 162, 168, 174, 180, 184, 188, 203, 213, 223, 227, 258, 266, 276, 279, 280, 282, 295, 310], "ζ = 1/2": [73, 81, 83, 88, 92, 92, 99, 100, 103, 109, 116, 135, 144, 147, 147, 157, 160, 167, 168, 179, 197, 197, 212, 216, 221, 223, 242, 244, 253, 264, 264, 266, 272, 272, 274, 285], "ζ = 1": [-21, 50, 55, 75, 81, 81, 84, 86, 97, 99, 111, 113, 123, 125, 128, 149, 158, 160, 166, 167, 170, 187, 205, 210, 214, 217, 220, 223, 227, 243, 271, 273, 279, 288, 302, 302]}, "(0, ζ, 0)": {"ζ = 0": [0, 0, 0, 63, 67, 77, 79, 89, 90, 108, 119, 129, 131, 138, 148, 155, 159, 161, 162, 168, 168, 184, 186, 203, 213, 213, 223, 227, 229, 258, 266, 279, 280, 282, 286, 322], "ζ = 1/2": [-15, 36, 54, 55, 70, 78, 80, 86, 96, 109, 117, 121, 127, 131, 132, 151, 157, 164, 167, 169, 170, 184, 199, 204, 212, 215, 223, 226, 227, 248, 271, 277, 279, 284, 293, 315], "ζ = 1": [-21, 50, 55, 75, 81, 81, 84, 86, 97, 99, 111, 113, 123, 125, 128, 149, 158, 160, 166, 167, 170, 187, 205, 210, 214, 217, 220, 223, 227, 243, 271, 273, 279, 288, 302, 302]}, "(0, 0, ζ)": {"ζ = 0": [0, 0, 0, 65, 67, 77, 79, 89, 90, 112, 117, 129, 131, 138, 155, 155, 159, 161, 168, 168, 180, 184, 188, 192, 203, 213, 213, 223, 258, 266, 276, 279, 280, 282, 284, 295], "ζ = 1/6*": [-5, 15, 25, 56, 62, 81, 85, 89, 89, 112, 116, 130, 131, 137, 145, 153, 163, 166, 168, 168, 179, 184, 188, 191, 203, 211, 215, 222, 259, 267, 275, 278, 280, 282, 286, 294], "ζ = 1/4*": [-3, 22, 35, 51, 58, 83, 86, 89, 90, 113, 114, 129, 132, 137, 142, 151, 165, 168, 168, 170, 179, 184, 188, 190, 204, 209, 217, 222, 260, 267, 274, 275, 280, 282, 288, 294], "ζ = 1/2": [23, 23, 42, 42, 71, 71, 87, 87, 105, 105, 119, 119, 134, 134, 144, 144, 168, 168, 170, 170, 181, 181, 188, 188, 206, 206, 220, 220, 266, 266, 271, 271, 281, 281, 292, 292]}}, "density_of_states": {"bin_width_cm-1": 20, "percent_of_modes": [0, 1, 2, 6, 13, 8, 6, 10, 9, 8, 5, 7, 6, 13, 5, 1], "percent_imaginary": "<0.1"}, "mean_frequency_cm-1": null, "zero_point_energy_meV_per_atom": null, "vibrational_entropy_J_per_K_mol_atoms": null, "isochoric_heat_capacity_J_per_K_mol_atoms": null}, "structure": {"cell": {"a": 3.881, "b": 12.866, "c": 10.539}, "sites": [["Ca", "4c", 0, 0.2316, 0.25], ["Y", "4a", 0, 0, 0], ["Cu", "4c", 0, 0.5242, 0.25], ["Se", "4c", 0, 0.9058, 0.25], ["S", "8f", 0, 0.3651, 0.5788]], "relaxed_in": "r²SCAN", "starting_structure": "a calculated one from the Open Quantum Materials Database"}, "ground_state": {"method": "r²SCAN", "program": "our DFT code", "energy_above_hull_meV_per_atom": 11, "magnetic_order": "none"}, "notes_on_the_results": {"notes": ["There are imaginary modes at 2 of the 12 wavevectors that were calculated. The lowest calculated mode is 21i cm⁻¹ at the zone-boundary point q = (1, 0, 0) ≡ (0, 1, 0). It has 27% of its kinetic energy on Y, 24% on Ca, 23% on S, 14% on Cu and 12% on Se, and moves the atoms mostly along c. Ca moves furthest. So the crystal would probably distort at 0 K, unless zero-point motion prevents it. Heat can make such a structure stable, which harmonic phonons can't show.", "The sums over the modes don't count as values, since they need every mode to be real. With every imaginary mode taken as a real one of the same size, the sums over the zone give a mean frequency of 172 cm⁻¹, a zero-point energy of 31.9 meV per atom, and at 298 K an entropy of 33.1 and a heat capacity of 23.4 J/(K·mol of atoms)."]}, "run_times": {"this_property": ["Our DFT code, r²SCAN single point, 15 runs (12 atoms, 96 k-points): 19 to 36 s each on 4 vCPUs (AMD EPYC), summing to 8.1 min.", "Our DFT code, r²SCAN single point, 100 runs: from 19 s (24 atoms, 48 k-points) to 2.4 min (48 atoms, 24 k-points) on 16 vCPUs, summing to 93 min.", "Our DFT code, r²SCAN DFPT permittivity and Born charges with their ground state (12 atoms, 81 k-points, further k-points of its own for the field's response): 36 s on 16 vCPUs (AMD EPYC).", "phonopy, phonon spectrum and thermal properties from given force constants (12 atoms): 6 s on 4 vCPUs (Intel Xeon).", "phonopy, phonon density of states from given force constants (12 atoms): 3 s on 4 vCPUs (Intel Xeon).", "phonopy, phonon dispersion from given force constants (12 atoms): 2 s on 4 vCPUs (Intel Xeon).", "Together these used 25 vCPU-hours."]}}